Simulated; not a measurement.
{"formula": "K2PdO2", "space_group": "Immm", "property": "refractive index and optical absorption", "method": {"name": "r²SCAN by independent particles, moved to HSE06's gap, without excitons, local fields, phonons or spin–orbit coupling", "program": "dft", "known_error": "In our tests on 54 crystals with direct gaps over 1.2 eV, it missed the refractive index measured below the gap by 3% on average, while Abbe numbers were about a quarter too high, and absorption near the edge was often only half the measured."}, "notes": ["If this gap lies between the filled and the empty d levels of Pd, excitations within that shell can absorb light far below it.", "The onsets share the error of HSE06's gap. We have no test on such crystals, and in our tests on nine compounds of Pd, Pt or Ir without moments, none an oxide, fluoride or chloride, HSE06 missed the measured gap by 0.3 eV on average, either way.", "Coordinates of k are in the reciprocal axes of the conventional cell.", "The remaining notes are on the crystal's structure and ground state.", "In our tests on compounds of Rh, Ir, Pd, Pt or Au with oxygen or a halogen, the gap in r²SCAN was typically 30 to 50% narrower than HSE06's, which may itself be too wide."], "structure": {"cell": {"a": 3.133, "b": 6.045, "c": 8.5}, "sites": [["K", "4i", 0, 0, 0.3245], ["Pd", "2b", 0, 0.5, 0.5], ["O", "4g", 0, 0.2208, 0]], "relaxed_in": "r²SCAN", "starting_structure": "a calculated one from the Materials Project"}, "values": {"refractive_index_at_long_wavelengths": 1.97, "electronic_permittivity": 3.89, "refractive_index_at_589_nm": 2.03, "refractive_index_at_589_nm_by_polarisation": {"along a": 2.19, "along b": 2.02, "along c": 1.87}, "birefringence_at_long_wavelengths": 0.278, "birefringence_at_589_nm": 0.322, "abbe_number": 23, "onset_of_direct_absorption_at_1_per_μm_eV": 3.99, "onset_above_band_gap_eV": 0.68, "onset_of_direct_absorption_at_10_per_μm_eV": 4.06, "direct_absorption_at_589_nm_per_μm": 0, "efficiency_of_an_ideal_solar_cell_0.5_μm_thick_by_direct_absorption_percent": 0.1}, "ground_state": {"method": "r²SCAN", "program": "dft", "energy_above_hull_meV_per_atom": 0, "magnetic_order": "none"}, "notes_on_the_results": {"notes": ["Every transition is moved up by 1.54 eV, which makes the least direct gap 3.51 eV, as in HSE06. The band gap in HSE06 is 3.31 eV, and without phonons nothing is absorbed between the two.", "The transition across r²SCAN's least direct gap, at the zone-boundary point k = (0.5, 0.5, 0.5), is forbidden or nearly so: its Kane energy 2|p|²/m is under 0.01 eV. The first transition at that point whose mean Kane energy is 1 eV or more lies 2.94 eV higher.", "Direct absorption that is under 1 per μm, but can still matter in a thick piece, begins at the least direct gap of 3.51 eV.", "Some polarisation reaches 1 per μm at 3.98 eV, and at 4.30 eV all of them do, a spread of 0.32 eV. By axis, it is first reached at 4.05 eV along a, 3.98 eV along b and 4.30 eV along c.", "Up to 11 eV, the mean ε₂, smoothed, has peaks of 1.2 at 4.2 eV, 7.9 at 5.7 eV and 5.3 at 6.8 eV."]}, "run_times": {"this_property": ["HSE06 single point with band energies (5 atoms, 135 k-points, bands at 7 k-points): 10 s on 16 vCPUs (AMD EPYC).", "r²SCAN single point with independent-particle optics, 2 runs (5 atoms, 288 k-points): 6 s (1 k-point for the optics, 14 empty bands) and 81 s (23 empty bands) on 4 vCPUs (AMD EPYC).", "Together these used 8.5 vCPU-minutes."]}}